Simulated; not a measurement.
{"formula": "AgCu7F12", "space_group": "Im-3", "property": "band gap", "method": {"name": "HSE06, without phonons or spin–orbit coupling", "program": "dft", "known_error": "In our tests HSE06 and r²SCAN disagreed on which magnets are half-metals, as on Co₂MnSi and Co₂FeSi, and we have no test of one spin's gap against measurement."}, "notes": ["HSE06 exaggerates a metal's splitting of the spins, and can make a half-metal of one that really has no such gap, or no moments.", "The calculation keeps the crystal's symmetry, so it could miss a gap that needs orbitals or charges to order, or atoms to pair.", "The remaining notes are on the crystal's structure and ground state.", "Without a U, r²SCAN can turn an insulating oxide or halide with moments into a metal.", "r²SCAN can give a metal moments that are too large, or that the real one lacks, and can choose the wrong order."], "caution": "Some of these results are doubtful; see the notes after them.", "values": {"band_gap_eV": 0.0, "gap_of_one_spin_eV": 2.31, "sizes_of_the_largest_moments_within_atomic_spheres_μB": {"Cu": 0.6}}, "structure": {"cell": {"a": 7.732}, "sites": [["Ag", "2a", 0, 0, 0], ["Cu", "6b", 0, 0.5, 0.5], ["Cu", "8c", 0.25, 0.25, 0.25], ["F", "24g", 0, 0.1741, 0.3142]], "relaxed_in": "r²SCAN", "starting_structure": "a calculated one from the Alexandria database"}, "ground_state": {"method": "r²SCAN", "program": "dft", "energy_above_hull_meV_per_atom": 83, "band_gap_eV": 0.0, "magnetic_order": "ferromagnetic"}, "notes_on_the_results": {"notes": ["It is a half-metal in HSE06: the majority spin has a gap of 2.31 eV, with the Fermi level about 1.6 eV above the gap's lower edge.", "HSE06's state is the lower of two that were found with the d or f orbitals filled differently, by 12 meV per atom.", "In r²SCAN it is a half-metal too.", "The remaining notes are on the crystal's structure and ground state.", "The Cu ions lie on a symmetry axis and, by a rough count from the net moment, may have their d level partly filled, and no run started from a Jahn–Teller distortion that alternates from ion to ion. So r²SCAN could have missed a gap that needs such a distortion, or an order of the orbitals or charges."]}, "run_times": {"this_property": ["HSE06 single point with band energies (20 atoms, 4×4×4 k-mesh, bands at 2 k-points, spin-polarised): 5.3 min on 16 vCPUs (AMD EPYC).", "PBEsol+U single point, 3 runs (20 atoms, 3×3×3 k-mesh, spin-polarised): 7 s to 3.5 min each on 4 vCPUs (AMD EPYC), summing to 4.3 min.", "PBEsol+U search for the lowest filling of the orbitals (20 atoms, 3×3×3 k-mesh, spin-polarised, light settings): 4.3 min on 4 vCPUs (AMD EPYC).", "PBEsol+U single point, 3 runs (20 atoms, 3×3×3 k-mesh, spin-polarised): 7 to 17 s each on 4 vCPUs (AMD EPYC), summing to 41 s.", "HSE06 single point with band energies (20 atoms, 4×4×4 k-mesh, bands at 2 k-points, spin-polarised): 1.8 min on 16 vCPUs (AMD EPYC).", "Together these used 2.5 vCPU-hours."]}}